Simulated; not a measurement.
{"formula": "Sr3SbBO3", "space_group": "P6_3/mmc", "property": "phonon spectrum", "method": {"name": "harmonic phonons by finite displacements in r²SCAN", "program": "The DFT code for the forces and phonopy 4.13 for the interpolation, with our own scripts for the force constants and sums", "known_error": "In our tests of r²SCAN on insulators without moments, the highest optical frequency at Γ, without any longitudinal shift, was typically 1.3% from the measured one (91 crystals) and the entropy at 298 K 1.2% (62), with nine in ten within about 6 and 4%, but one soft polar mode was 30% too low."}, "notes": ["The force constants are from frozen waves at 4 distinct wavevectors, on a superlattice that is at least 10 Å across.", "The LO–TO splitting is from Born charges and ε∞ found by perturbation theory with r²SCAN.", "The optical frequencies at Γ are without the shift of the longitudinal modes.", "The sums over the modes are given whether or not the crystal survives to each temperature, and leave out anharmonicity and thermal expansion.", "An instability between the calculated wavevectors could be missed, as could a weak one to a uniform strain.", "The Debye temperature is that of a Debye spectrum with the same mean frequency, and can lie far from the usual one, which rests on the sound waves.", "The dispersion's lines are in the reciprocal axes of the conventional cell, and run from Γ up to the wave that doubles the primitive cell. A point with * is interpolated, which is least sure for the lowest branches, and can make a real mode imaginary. At ζ = 0 the longitudinal modes have their shift for that direction.", "The values leave out spin–orbit coupling.", "The remaining notes are on the crystal's structure and ground state.", "The gap in r²SCAN is typically 20 to 30% too narrow, by our tests.", "With spin–orbit coupling a gap in r²SCAN is usually too narrow, so it needn't be nearer the real one than the gap without."], "structure": {"cell": {"a": 5.344, "c": 13.673}, "sites": [["Sr", "2b", 0, 0, 0.25], ["Sr", "4f", "1/3", "2/3", 0.6112], ["Sb", "2a", 0, 0, 0], ["B", "2c", "1/3", "2/3", 0.25], ["O", "6h", 0.4829, 0.9658, 0.25]], "relaxed_in": "r²SCAN", "starting_structure": "a calculated one, made by putting other elements into a structure from the Materials Project or the Crystallography Open Database and relaxing it with the learned potential PET-OMat"}, "values": {"has_imaginary_modes": false, "highest_frequency_cm-1": 1285, "optical_frequencies_at_gamma_cm-1": [60, 60, 66, 66, 88, 98, 98, 109, 117, 117, 117, 124, 124, 135, 135, 143, 143, 144, 144, 170, 170, 172, 174, 200, 200, 200, 200, 221, 221, 222, 222, 229, 299, 583, 583, 584, 584, 731, 747, 930, 931, 1229, 1229, 1229, 1229], "highest_longitudinal_frequency_at_gamma_cm-1": 1268, "frequencies_at_zone_boundary_cm-1": {"A": [33, 33, 33, 33, 52, 52, 87, 87, 87, 87, 121, 121, 121, 121, 125, 125, 137, 137, 144, 144, 144, 144, 169, 169, 174, 174, 200, 200, 200, 200, 221, 221, 221, 221, 298, 298, 584, 584, 584, 584, 746, 746, 930, 930, 1229, 1229, 1229, 1229], "M": [69, 72, 79, 79, 81, 85, 92, 98, 102, 106, 107, 110, 112, 114, 118, 125, 134, 135, 137, 139, 150, 157, 179, 188, 188, 190, 208, 208, 224, 226, 230, 231, 262, 275, 284, 291, 581, 581, 602, 607, 731, 733, 917, 918, 1222, 1223, 1272, 1285], "L": [72, 72, 77, 77, 88, 88, 95, 95, 97, 97, 111, 111, 113, 113, 120, 120, 136, 136, 138, 138, 154, 154, 184, 184, 189, 189, 208, 208, 225, 225, 230, 230, 268, 268, 288, 288, 581, 581, 604, 604, 732, 732, 918, 918, 1222, 1222, 1278, 1278]}, "dispersion_cm-1": {"(ζ, 0, 0)": {"ζ = 0": [0, 0, 0, 60, 60, 66, 66, 88, 98, 107, 109, 117, 117, 117, 124, 124, 135, 135, 143, 144, 144, 145, 169, 169, 172, 174, 199, 200, 200, 221, 221, 222, 222, 229, 267, 299, 583, 584, 584, 585, 731, 747, 930, 931, 1229, 1229, 1229, 1268], "ζ = 1/4*": [47, 50, 63, 73, 75, 79, 86, 98, 102, 102, 111, 113, 114, 114, 118, 126, 135, 138, 140, 141, 144, 150, 169, 175, 192, 192, 198, 209, 213, 214, 221, 225, 254, 257, 278, 279, 582, 583, 593, 596, 732, 737, 923, 924, 1224, 1227, 1257, 1277], "ζ = 1/2": [69, 72, 79, 79, 81, 85, 92, 98, 102, 106, 107, 110, 112, 114, 118, 125, 134, 135, 137, 139, 150, 157, 179, 188, 188, 190, 208, 208, 224, 226, 230, 231, 262, 275, 284, 291, 581, 581, 602, 607, 731, 733, 917, 918, 1222, 1223, 1272, 1285]}, "(ζ, ζ, 0)": {"ζ = 0": [0, 0, 0, 60, 60, 66, 66, 88, 98, 107, 109, 117, 117, 117, 124, 124, 135, 135, 143, 144, 144, 145, 169, 169, 172, 174, 199, 200, 200, 221, 221, 222, 222, 229, 267, 299, 583, 584, 584, 585, 731, 747, 930, 931, 1229, 1229, 1229, 1268], "ζ = 1/3*": [75, 79, 79, 85, 85, 86, 94, 99, 99, 100, 100, 103, 110, 110, 120, 123, 123, 139, 148, 157, 164, 164, 173, 173, 187, 187, 223, 230, 230, 234, 251, 251, 257, 262, 268, 268, 591, 591, 593, 599, 732, 732, 916, 916, 1231, 1239, 1267, 1267], "ζ = 1/2": [69, 72, 79, 79, 81, 85, 92, 98, 102, 106, 107, 110, 112, 114, 118, 125, 134, 135, 137, 139, 150, 157, 179, 188, 188, 190, 208, 208, 224, 226, 230, 231, 262, 275, 284, 291, 581, 581, 602, 607, 731, 733, 917, 918, 1222, 1223, 1272, 1285]}, "(0, 0, ζ)": {"ζ = 0": [0, 0, 0, 60, 60, 66, 66, 88, 98, 98, 109, 117, 117, 122, 124, 124, 135, 143, 143, 144, 144, 148, 169, 169, 172, 174, 199, 199, 200, 200, 221, 221, 222, 222, 297, 299, 583, 583, 584, 584, 746, 747, 930, 931, 1229, 1229, 1229, 1229], "ζ = 1/4*": [17, 17, 27, 49, 49, 75, 76, 76, 95, 95, 118, 119, 119, 123, 123, 123, 134, 144, 144, 144, 144, 145, 169, 169, 173, 174, 200, 200, 200, 200, 221, 221, 222, 222, 297, 299, 583, 583, 584, 584, 746, 747, 930, 930, 1229, 1229, 1229, 1229], "ζ = 1/2": [33, 33, 33, 33, 52, 52, 87, 87, 87, 87, 121, 121, 121, 121, 125, 125, 137, 137, 144, 144, 144, 144, 169, 169, 174, 174, 200, 200, 200, 200, 221, 221, 221, 221, 298, 298, 584, 584, 584, 584, 746, 746, 930, 930, 1229, 1229, 1229, 1229]}}, "density_of_states": {"bin_width_cm-1": 100, "percent_of_modes": [20, 35, 21, 0, 0, 7, 1, 4, 0, 4, 0, 0, 8]}, "mean_frequency_cm-1": 336, "mean_frequency_by_element_cm-1": {"Sr": 125, "Sb": 97, "B": 883, "O": 446}, "debye_temperature_of_the_mean_frequency_K": 645, "widest_gap_cm-1": 291, "branch_groups": [{"branches": 36, "range_cm-1": [0, 299], "kinetic_energy_percent": {"Sr": 50, "O": 30, "Sb": 17}}, {"branches": 4, "range_cm-1": [581, 607], "kinetic_energy_percent": {"O": 91}}, {"branches": 2, "range_cm-1": [731, 747], "kinetic_energy_percent": {"B": 78, "O": 22}}, {"branches": 2, "range_cm-1": [916, 931], "kinetic_energy_percent": {"O": 100}}, {"branches": 4, "range_cm-1": [1222, 1285], "kinetic_energy_percent": {"B": 74, "O": 26}}], "zero_point_energy_meV_per_atom": 62.6, "vibrational_free_energy_meV_per_atom": {"50 K": 62, "100 K": 59, "200 K": 43, "298 K": 19, "600 K": -92, "1000 K": -295}, "vibrational_entropy_J_per_K_mol_atoms": {"50 K": 2.9, "100 K": 9.5, "200 K": 20.0, "298 K": 27.5, "600 K": 42.4, "1000 K": 54.4}, "isochoric_heat_capacity_J_per_K_mol_atoms": {"50 K": 6.2, "100 K": 12.7, "200 K": 17.5, "298 K": 19.7, "600 K": 22.8, "1000 K": 24.0}, "isochoric_specific_heat_at_298_K_J_per_g_K": 0.355, "mean_on_site_force_constant_N_per_m": {"Sr": 91, "Sb": 73, "B": 599, "O": 281}, "rms_displacement_along_one_axis_at_298_K_Å": {"Sr": 0.091, "Sb": 0.092, "B": 0.08, "O": 0.095}, "rms_displacement_along_one_axis_at_0_K_Å": {"Sr": 0.042, "Sb": 0.039, "B": 0.053, "O": 0.061}, "rms_displacement_by_axis_at_298_K_Å": {"Sr": {"c": 0.092, "perpendicular to c": 0.09}, "Sb": {"c": 0.085, "perpendicular to c": 0.095}, "B": {"c": 0.092, "perpendicular to c": 0.072}, "O": {"c": 0.113, "perpendicular to c": 0.084}}}, "ground_state": {"method": "r²SCAN", "program": "dft", "energy_above_hull_meV_per_atom": 0, "magnetic_order": "none"}, "notes_on_the_results": {"notes": ["The zone's boundary is listed only where a wave doubles the cell. The softest mode there has 60% of its kinetic energy on Sr, 28% on Sb and 10% on O, and moves the atoms mostly perpendicular to c."]}, "run_times": {"this_property": ["r²SCAN single point (16 atoms, 72 k-points): 23 s on 4 vCPUs (AMD EPYC).", "r²SCAN single point, 31 runs: from 13 s (16 atoms, 72 k-points) to 43 s (32 atoms, 36 k-points) on 16 vCPUs (AMD EPYC), summing to 14 min.", "r²SCAN DFPT permittivity and Born charges with their ground state (16 atoms, 50 k-points, further k-points of its own for the field's response): 62 s on 4 vCPUs (AMD EPYC).", "phonopy, phonon spectrum and thermal properties from given force constants (16 atoms): 4 s on 4 vCPUs (Intel Xeon).", "phonopy, phonon density of states from given force constants (16 atoms): 2 s on 4 vCPUs (Intel Xeon).", "phonopy, phonon dispersion from given force constants (16 atoms): 1 s on 4 vCPUs (Intel Xeon).", "Together these used 3.8 vCPU-hours."]}}